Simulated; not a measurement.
{"formula": "V3Ge", "space_group": "Pm-3n", "property": "shifts of the vibrations at Γ with pressure", "method": {"name": "harmonic modes at Γ, from force constants by displacements in r²SCAN, in cells with 2% less and more volume, with the shape and atoms relaxed, in the same magnetic order", "program": "The DFT code, with our own scripts for the modes and their slopes", "known_error": "In our only test on a metal, Sb, the slope was nearly twice the measured one, while in 14 insulators without moments, half of 62 measured slopes, all under 10 cm⁻¹ per GPa, were met within 0.4."}, "notes": ["A Grüneisen parameter is −d ln ν/d ln V, and a slope is that times the frequency over the bulk modulus, both at zero pressure and 0 K.", "In our tests, two codes' Grüneisen parameters differed by up to 0.15 for lines above 170 cm⁻¹, and mostly by up to 0.4 for those from 90 to 150, and none under 90 was compared. For a line near 90 cm⁻¹ that pressure softens fast, they were −5.9 and −4.4.", "The k-points can move a metal's low modes far: in our tests a denser mesh raised one by half in one metal, and made a large imaginary one real in another."], "caution": "Some of these results are doubtful; see the notes after them.", "values": {"highest_mode_slope_cm-1_per_GPa": 3.3, "highest_mode_gruneisen_parameter": 2.33, "least_gruneisen_parameter_of_modes_from_50_cm-1": 0.6, "modes": [{"frequency_cm-1": 142, "symmetry": "T2u", "allowed_in": "neither Raman nor infrared", "gruneisen_parameter": 1.6, "slope_cm-1_per_GPa": 1.1, "kinetic_energy_and_motion": "Ge 62%, V 38%"}, {"frequency_cm-1": 147, "symmetry": "T1g", "allowed_in": "neither Raman nor infrared", "gruneisen_parameter": 1.4, "slope_cm-1_per_GPa": 1.0, "kinetic_energy_and_motion": "V 100%"}, {"frequency_cm-1": 180, "symmetry": "T2g", "allowed_in": "Raman", "gruneisen_parameter": 1.52, "slope_cm-1_per_GPa": 1.4, "kinetic_energy_and_motion": "V 100%"}, {"frequency_cm-1": 205, "symmetry": "T1u", "allowed_in": "infrared", "gruneisen_parameter": 1.26, "slope_cm-1_per_GPa": 1.3, "kinetic_energy_and_motion": "V 76%, Ge 24%"}, {"frequency_cm-1": 237, "symmetry": "Eg", "allowed_in": "Raman", "gruneisen_parameter": 2.01, "slope_cm-1_per_GPa": 2.4, "kinetic_energy_and_motion": "V 100%"}, {"frequency_cm-1": 256, "symmetry": "A2g", "allowed_in": "neither Raman nor infrared", "gruneisen_parameter": 0.6, "slope_cm-1_per_GPa": 0.8, "kinetic_energy_and_motion": "V 100%"}, {"frequency_cm-1": 261, "symmetry": "T1u", "allowed_in": "infrared", "gruneisen_parameter": 1.72, "slope_cm-1_per_GPa": 2.3, "kinetic_energy_and_motion": "V 56%, Ge 44%; stretches V–Ge"}, {"frequency_cm-1": 276, "symmetry": "T2u", "allowed_in": "neither Raman nor infrared", "gruneisen_parameter": 2.33, "slope_cm-1_per_GPa": 3.3, "kinetic_energy_and_motion": "V 62%, Ge 38%; stretches V–Ge"}], "bulk_modulus_GPa": 197}, "measured": ["Measured: bulk modulus 176.7 GPa (A15, 4 K, adiabatic).", "Measured: bulk modulus 170 GPa (300 K)."], "structure": {"cell": {"a": 4.736}, "sites": [["V", "6c", 0.25, 0, 0.5], ["Ge", "2a", 0, 0, 0]], "relaxed_in": "r²SCAN", "starting_structure": "a measured one from the Crystallography Open Database"}, "ground_state": {"method": "r²SCAN", "program": "dft", "energy_above_hull_meV_per_atom": 0, "magnetic_order": "ferromagnetic", "kind_of_order_is_decided_in_this_method": false}, "notes_on_the_results": {"notes": ["If it's really a metal, free electrons largely hide the infrared lines.", "A separate calculation of its harmonic spectrum, by frozen waves, found no imaginary mode at its own wavevectors.", "The remaining notes are on the crystal's structure and ground state.", "The magnetic order is undecided, since the lowest states are too close to rank with confidence. DFT often gives a metal weak moments that the real one lacks, so this one's may not be real."]}, "run_times": {"this_property": ["r²SCAN relaxation in a fixed cell, 3 runs (8 atoms, 864 k-points, spin-polarised, 1 step): 6 to 21 s each on 16 vCPUs (AMD EPYC), summing to 34 s.", "r²SCAN finite-difference Γ-point phonons with their ground state, 3 runs (8 atoms, 864 k-points, spin-polarised): 2.3 to 2.4 min each on 16 vCPUs (AMD EPYC), summing to 7.0 min.", "Together these used 2.0 vCPU-hours."]}}